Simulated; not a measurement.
{"material": "amorphous Al₉₂Si₈ oxide", "nominal_atomic_percent": {"Al": 36.22, "O": 60.63, "Si": 3.15}, "how_its_cells_were_made": "The learned potential PET-MAD-S 1.6 cooled 6 melts of about 100 atoms (starting temperature 3100 to 3600 K) at 69 to 78 K/ps, with its pressure corrected to DFT's, to 45% of their starting temperature, and then to 300 K in a few ps. VASP, in r²SCAN+rVV10 without spin, then relaxed each glass's atoms and volume at 0 K. Springs kept the hot anions from pairing. So fast a quench leaves more disorder than a real glass has, and the composition may really crystallise or unmix.", "cell": "Number 6 of 6. One cell's values scatter about the glass's.", "atoms_in_the_cell": {"Al": 36, "O": 62, "Si": 4}, "structure": {"method": "A learned potential's quench, last relaxed in r²SCAN+rVV10 by our DFT code.", "cubic_cell_side_angstrom": 10.327, "positions_angstrom": {"Al": [[9.15, 4.57, 0.86], [7.62, 5.37, 7.41], [2.06, 9.66, 9.24], [7.55, 9.18, 1.54], [4.41, 5.14, 3.35], [1.08, 7.56, 0.51], [5.39, 4.56, 6.23], [2.04, 6.61, 8.03], [6.99, 3.49, 3.97], [2.34, 10.16, 1.61], [7.31, 9.16, 6.77], [3.81, 1.97, 5.67], [3.61, 2.05, 0.42], [4.55, 8.11, 8.3], [4.88, 0.73, 8.35], [5.53, 3.78, 9.43], [0.11, 5.99, 6.19], [10.1, 8.87, 6.89], [4.91, 1.41, 2.84], [4.54, 7.43, 5.67], [6.6, 6.31, 2.13], [4.94, 8.56, 3.16], [2.45, 2.85, 3.28], [6.73, 1.63, 6.67], [7.42, 0.35, 3.88], [8.61, 2.64, 9.08], [2.92, 4.87, 0.68], [8.16, 10.21, 9.36], [1.13, 1.16, 6.83], [7.43, 7.04, 4.85], [2.13, 9.59, 4.75], [7.05, 2.09, 1.2], [4.01, 7.45, 0.94], [9.13, 3.15, 6.08], [1.24, 3.68, 9.27], [10.08, 9.49, 3.47]], "O": [[9.31, 1.17, 9.44], [1.1, 9.32, 0.58], [1.68, 5.28, 6.62], [3.54, 8.53, 4.62], [10.13, 5.22, 2.1], [1.46, 10.0, 3.17], [8.41, 8.03, 5.86], [0.77, 2.73, 2.84], [3.11, 4.33, 2.53], [2.24, 3.22, 0.3], [3.89, 3.58, 6.7], [8.77, 3.41, 4.31], [8.7, 9.36, 7.87], [4.27, 2.49, 4.09], [7.15, 3.14, 10.02], [10.31, 7.85, 2.5], [2.09, 7.88, 9.26], [8.21, 8.55, 0.01], [6.17, 4.7, 3.02], [0.49, 7.29, 7.26], [4.59, 4.68, 0.2], [2.08, 3.15, 5.08], [2.76, 0.59, 10.29], [10.03, 6.67, 10.18], [0.05, 6.16, 4.53], [6.31, 8.07, 1.86], [4.7, 6.57, 2.38], [3.58, 7.08, 7.19], [8.65, 3.02, 1.76], [2.05, 5.21, 9.16], [9.24, 0.96, 3.47], [0.41, 9.26, 5.24], [6.66, 0.39, 8.3], [1.61, 2.81, 7.69], [8.01, 2.68, 7.41], [4.57, 2.26, 9.16], [6.07, 4.58, 7.92], [6.37, 3.15, 5.57], [5.63, 10.22, 3.39], [3.79, 9.71, 8.39], [10.13, 1.81, 6.03], [5.89, 7.72, 4.45], [8.25, 9.25, 3.15], [7.78, 5.86, 0.72], [7.4, 0.41, 0.76], [5.75, 8.3, 6.97], [8.1, 6.46, 3.3], [3.72, 8.98, 1.83], [6.82, 1.95, 3.12], [4.93, 7.52, 9.83], [2.44, 6.56, 1.1], [7.95, 6.61, 8.51], [9.81, 3.87, 9.65], [4.41, 5.59, 5.08], [9.25, 4.8, 6.77], [5.01, 1.23, 6.67], [5.25, 2.06, 1.24], [7.36, 0.31, 5.65], [3.12, 1.42, 2.25], [6.89, 5.68, 5.84], [0.99, 10.04, 7.81], [2.53, 0.71, 5.77]], "Si": [[9.58, 2.5, 3.09], [2.3, 3.83, 6.5], [8.48, 6.98, 9.95], [9.79, 6.43, 3.08]]}}, "density": {"method": "The volume that VASP's r²SCAN+rVV10 gave after the learned potential's quench.", "known_error": "It was 4% from the measured density (root mean square) in 45 oxide glasses and dense films.", "g_per_cm3": 3.13}, "thermal_conductivity": {"method": "Calculated by the harmonic theory of Allen and Feldman, in r²SCAN+rVV10 without spin, by our plane-wave PAW DFT code. That relaxed the cell's atoms again at its volume, to 0.003 eV/Å, and found its force constants by perturbation theory, at 500 eV and Γ. They were interpolated to 4×4×4 wavevectors, with the long-ranged forces of the Born charges. A mode's diffusivity sums its couplings to the others by the heat flux, and we gave that sum's delta function a Gaussian's standard deviation of 1.5 meV, which is four spacings of the lower half of the modes. The modes have Bose–Einstein statistics, and the structure is frozen at every temperature. Anharmonicity, the long free paths of sound waves, any electrons' heat and a film's interfaces are left out.", "known_error": "It usually reads low, and it failed its check on films. For about 55 bulk oxide glasses at room temperature, it gave a median 0.8 of the measured value, and 0.65 to 1.1 for eight in ten. About a quarter of those were measured as diffusivities, which we multiplied by our own heat capacities. For 19 oxide and nitride films the median was 0.8 too, but that range was 0.5 to 1.6, and it predicted the changes between one laboratory's films no better than assuming none. In–Zn and In–Ga–Zn oxides read 0.45 to 0.75, and no oxide of Hf or Zr could be checked. Other temperatures are nearly unchecked, and the cold values can be much lower still, as Si₃N₄'s was at 100 K.", "cautions": ["Some of these results are doubtful; see the notes after them."], "at_300_k_w_per_m_k": 1.48, "along_x_y_and_z_at_300_k_w_per_m_k": [1.44, 1.49, 1.51], "by_temperature_w_per_m_k": {"100 K": 0.562, "150 K": 0.897, "200 K": 1.15, "250 K": 1.34, "300 K": 1.48, "400 K": 1.66, "500 K": 1.76, "600 K": 1.82}, "notes_on_the_results": {"cautions": ["In this cell, halving or doubling the Gaussian changes the value at 100 K by 10%."]}}, "dielectric_response": {"method": "Perturbation theory in r²SCAN+rVV10 by our DFT code, on a shifted 2×2×2 mesh, with the ions' part from the harmonic modes at Γ. One soft mode can dominate that part in a cell.", "known_error": "These weren't themselves checked against measurements. In 356 oxide cells both constants were a median 2% above those of a method in VASP, whose static constant erred by about 25% against measured oxides. That one was 1.6 to 1.8 times too high for five of nine films with much La or Zr, and only 0.4 to 0.6 of the four highest measured constants, those of Nb₂O₅, SrTa₂O₆, LaLuO₃ and a bismuth borate.", "electronic_dielectric_constant": 2.79, "static_dielectric_constant": 8.78, "mean_born_charges_e": {"Al": 2.78, "O": -1.82, "Si": 3.18}}, "run_times": ["r²SCAN+rVV10 relaxation, perturbation theory with a field and Allen–Feldman sums in our DFT code (102 atoms): 395 s on 16 vCPUs (AMD EPYC)."]}